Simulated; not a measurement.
{"formula": "NiMn3Cr8S16", "space_group": "R3m", "property": "electric field gradients and quadrupole couplings", "method": {"name": "r²SCAN", "program": "our DFT code", "known_error": "In our tests on 74 crystals, none a known magnet or with a U, 83 quadrupole couplings lay typically 10% from the measured ones, but small ones can be far off, and in four salts with nearly degenerate d orbitals Fe's Mössbauer splittings were mostly 1.6 to 3 times too large."}, "notes": ["The gradients are for atoms at rest. Vzz is the tensor's principal value of largest size. A coupling is the size of eQVzz/h, for the isotope's tabulated quadrupole moment Q (Stone, IAEA, INDC(NDS)-0833, 2021). A site's number counts its element's sites in the structure's order.", "The gradient at Ni is less sure than the known error says. In our repeats of gradients over 0.3 × 10²¹ V/m² that passed our other checks, our DFT code's and VASP's sizes differed by over a quarter at 17 of 48 sites of Ni and 12 of 44 of Ir, against 4% of all others.", "The gradients are those of the magnetic state, whose order, uneven filling of the orbitals or slight distortion can give a site a gradient or an asymmetry that the structure's symmetry forbids. Where it makes a site's atoms differ, the largest is given. An NQR line leaves out the hyperfine field of that order, which would split it.", "The remaining notes are on the crystal's structure and ground state.", "r²SCAN's large moments can open a gap in a chalcogenide or pnictide of Fe, Co or Ni that is really a metal, as FeSe is, though a real gap may also be over twice as wide.", "r²SCAN can choose the wrong magnetic order, or give one to a crystal that really has none."], "caution": "Some of these results are doubtful; see the notes after them.", "structure": {"cell": {"a": 7.082, "c": 35.065}, "sites": [["Ni", "3a", 0, 0, -0.0015], ["Mn", "3a", 0, 0, 0.1247], ["Mn", "3a", 0, 0, 0.4986], ["Mn", "3a", 0, 0, 0.6249], ["Cr", "3a", 0, 0, 0.3122], ["Cr", "3a", 0, 0, 0.8121], ["Cr", "9b", 0.1655, 0.8345, 0.8954], ["Cr", "9b", 0.1659, 0.8341, 0.3946], ["S", "3a", 0, 0, 0.1927], ["S", "3a", 0, 0, 0.4308], ["S", "3a", 0, 0, 0.6922], ["S", "3a", 0, 0, 0.933], ["S", "9b", 0.152, 0.848, 0.2685], ["S", "9b", 0.1519, 0.8481, 0.7683], ["S", "9b", 0.1759, 0.8241, 0.0219], ["S", "9b", 0.1811, 0.8189, 0.5222]], "relaxed_in": "r²SCAN", "starting_structure": "a guess, made by putting other elements into another crystal's structure, and relaxing or resizing it with learned potentials"}, "values": {"sites": {"Ni": {"Vzz_1e21_V_per_m2": -6.73, "asymmetry": 0.0, "isotope": "61Ni", "quadrupole_coupling_size_MHz": 26.4, "highest_NQR_line_MHz": 13.2}, "Mn1": {"Vzz_1e21_V_per_m2": 0.125, "asymmetry": 0.0, "Vzz_axis": "along c (towards a neighbouring S)", "isotope": "55Mn", "quadrupole_coupling_size_MHz": 1.0, "highest_NQR_line_MHz": 0.3}, "Mn2": {"Vzz_1e21_V_per_m2": -0.23, "asymmetry": 0.0, "Vzz_axis": "along c (towards a neighbouring S)", "isotope": "55Mn", "quadrupole_coupling_size_MHz": 1.82, "highest_NQR_line_MHz": 0.547}, "Mn3": {"Vzz_1e21_V_per_m2": -0.43, "asymmetry": 0.0, "Vzz_axis": "along c (towards a neighbouring S)", "isotope": "55Mn", "quadrupole_coupling_size_MHz": 3.41, "highest_NQR_line_MHz": 1.02}, "Cr1": {"Vzz_1e21_V_per_m2": -1.03, "asymmetry": 0.0, "isotope": "53Cr", "quadrupole_coupling_size_MHz": 3.72, "highest_NQR_line_MHz": 1.86}, "Cr2": {"Vzz_1e21_V_per_m2": -0.98, "asymmetry": 0.0, "isotope": "53Cr", "quadrupole_coupling_size_MHz": 3.54, "highest_NQR_line_MHz": 1.77}, "Cr3": {"Vzz_1e21_V_per_m2": -0.85, "asymmetry": 0.01, "isotope": "53Cr", "quadrupole_coupling_size_MHz": 3.07, "highest_NQR_line_MHz": 1.54}, "Cr4": {"Vzz_1e21_V_per_m2": -0.89, "asymmetry": 0.64, "isotope": "53Cr", "quadrupole_coupling_size_MHz": 3.23, "highest_NQR_line_MHz": 1.72}, "S1": {"Vzz_1e21_V_per_m2": 0.62, "asymmetry": 0.0, "isotope": "33S", "quadrupole_coupling_size_MHz": 1.05, "highest_NQR_line_MHz": 0.523}, "S2": {"Vzz_1e21_V_per_m2": 0.75, "asymmetry": 0.0, "isotope": "33S", "quadrupole_coupling_size_MHz": 1.25, "highest_NQR_line_MHz": 0.626}, "S3": {"Vzz_1e21_V_per_m2": 0.22, "asymmetry": 0.0, "isotope": "33S", "quadrupole_coupling_size_MHz": 0.373, "highest_NQR_line_MHz": 0.186}, "S4": {"Vzz_1e21_V_per_m2": 0.65, "asymmetry": 0.0, "isotope": "33S", "quadrupole_coupling_size_MHz": 1.09, "highest_NQR_line_MHz": 0.545}, "S5": {"Vzz_1e21_V_per_m2": 0.58, "asymmetry": 0.84, "isotope": "33S", "quadrupole_coupling_size_MHz": 0.971, "highest_NQR_line_MHz": 0.539}, "S6": {"Vzz_1e21_V_per_m2": 0.58, "asymmetry": 0.33, "isotope": "33S", "quadrupole_coupling_size_MHz": 0.971, "highest_NQR_line_MHz": 0.495}, "S7": {"Vzz_1e21_V_per_m2": 3.46, "asymmetry": 0.1, "isotope": "33S", "quadrupole_coupling_size_MHz": 5.8, "highest_NQR_line_MHz": 2.9}, "S8": {"Vzz_1e21_V_per_m2": 0.47, "asymmetry": 0.13, "isotope": "33S", "quadrupole_coupling_size_MHz": 0.784, "highest_NQR_line_MHz": 0.393}}}, "ground_state": {"method": "r²SCAN", "program": "our DFT code", "energy_above_hull_meV_per_atom": 4, "magnetic_order": "ferrimagnetic"}, "notes_on_the_results": {"notes": ["By Löwdin's projections, Mn1's d orbitals hold 5.32 electrons, and dxy + dx²−y² − (dxz + dyz)/2 − dz² is 0.00, with z along the axis of Vzz; Mn2's d orbitals hold 5.38 electrons, and dxy + dx²−y² − (dxz + dyz)/2 − dz² is 0.00, with z along the axis of Vzz; Mn3's d orbitals hold 5.33 electrons, and dxy + dx²−y² − (dxz + dyz)/2 − dz² is 0.00, with z along the axis of Vzz. These counts move charge from anions to cations, so they compare only between sites with like neighbours, and to about 0.03 electron. A positive imbalance makes Vzz more positive, but uneven p orbitals, which aren't counted, often outweigh it.", "Where the asymmetry is near 1, Vzz's sign and axis say little."]}, "run_times": {"this_property": ["Our DFT code, r²SCAN single point with electric field gradients (28 atoms, 98 k-points, spin-polarised): 90 s on 16 vCPUs (AMD EPYC).", "Our DFT code, r²SCAN single point (28 atoms, 98 k-points, spin-polarised): 1.7 min on 16 vCPUs (AMD EPYC).", "Together these used 51 vCPU-minutes."]}}